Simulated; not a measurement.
{"material": "amorphous SiO₂/largely crystalline HfO₂ with an oxide layer of 50% Ba and 50% Sr", "family": "dipole layers between amorphous silica and largely crystalline hafnia", "design": {"dopant": "Ba", "codopant": "Sr", "share": 50}, "added_cations_1e14_per_cm2": {"Ba": 3.63, "Sr": 3.63}, "method": "Learned potentials made this structure. NEP89 quenched the two films, and PET-MAD relaxed them, and then, with every mass set to 25 u, melted the middle of the stack at 5000 K, held it at 3200 K for 4.5 ps, cooled it to 1400 K in 9 ps and then to 100 K, and relaxed it. r²SCAN at 500 eV (PAW, Γ point, dipole correction) then relaxed it for up to 12 steps, towards 0.12 eV/Å. Atoms tagged 0 stayed where the potentials put them, and those tagged 2 moved as one body. The undoped stacks' and crystalline oxides' values were calculated beforehand in the DFT code, with the same PAW files. A threshold shift is the vacuum step of a blank, which is the same stack with a layer of HfO₂, less this stack's.", "check_against_measurements": "This method missed its check: for six elements, differences between mean shifts were 0.32 V off, where 0.25 was allowed and predicting no change gives 0.44. That supports a large change's direction, and not its size. The other quantities are unchecked. No measured shift was compared for Ba. Measured with Sr alone, in other stacks: the most negative of five caps of unknown dose (Kirsch et al., Applied Physics Letters, 2008), whose shifts were 0.25 to 0.6 V in size (Sivasubramani et al., VLSI Symposium 2007).", "limits": "There is no silicon channel, gate metal or fixed charge, and the layer was put at the interface by hand. The potentials have no explicit long-range electrostatics. PET-MAD's energies favour large dipoles more than r²SCAN's do, so it probably exaggerates differences between layers. The slab's free faces can set its gap. The melt's height is fixed by an assumed volume for each oxide, which the added thickness mostly repeats.", "note": "This is one small glass. Its step scatters from glass to glass by 0.6 to 1.2 V, depending on the layer, so only the mean of many is a prediction. A state's shares are as the DFT code divides it among the atoms, and another division would give other shares.", "zero_of_the_shifts": "The blank only adds HfO₂ to HfO₂, which should shift nothing, yet its vacuum step lies 0.26 ± 0.05 V from that of the stack with no layer, for an unknown cause. So the zero of these shifts is unsure by about that much, and those from the blank were mostly more negative than the measured ones.", "threshold_shift_of_all_cells_V": {"mean": -1.174, "standard_error": 0.09, "cells": 127, "mean_from_the_stack_with_no_layer": -0.912}, "r2SCAN": {"vacuum_step_hafnia_less_silica_eV": -0.079, "slab_gap_eV": 4.247, "highest_filled_state_shares": {"O": 0.95, "Si": 0.0, "Hf": 0.05, "Ba": 0.0, "Sr": 0.0}, "lowest_empty_state_shares": {"O": 0.67, "Si": 0.15, "Hf": 0.03, "Ba": 0.09, "Sr": 0.06}, "threshold_shift_V": -0.469, "largest_force_left_eV_per_angstrom": 0.335, "dopants": {"Ba": {"effective_coordination_number": 5.53, "oxygen_bond_angstrom": 2.688, "share_of_its_oxygens_on_Si": 0.6, "share_of_its_oxygens_on_Hf": 0.5}, "Sr": {"effective_coordination_number": 5.46, "oxygen_bond_angstrom": 2.508, "share_of_its_oxygens_on_Si": 0.44, "share_of_its_oxygens_on_Hf": 0.67}}, "Si_O_Si_bridges": 43, "oxygens_on_one_Si": 10, "O_O_bonds": 0}, "structure_from_the_learned_potentials": {"cell_angstrom": [10.5, 10.5, 29.0], "elements": "O O Si Si O O O O O Si O O O Si Si Si O O Si O Si O O Si O Si O Si O O O O O O O Si Si O Si O Si Si Si O O O Si Si O Si O O O O Si O O Si O O O O O O Si O O O O O Si O Hf O O O O Hf Hf Hf O O O O O Hf O Hf O Hf O O O O Hf Hf O O Hf O O O Hf Hf Hf O O O O Hf O O Hf O O Hf Hf O O O O O O O O Hf O Hf O O O O Hf O O O Hf Hf O Hf O O Hf O Ba O O O Ba O O Sr O Sr Sr Ba O O Ba Sr", "tags": "0101110001010011111010110011101101100000001000010100000110111011010100112212122211112121211122221212111212221122211211221221111211121221222112121111111111111111", "positions_angstrom": [[4.548, 9.423, 6.156], [9.84, 3.546, 9.195], [1.286, 8.733, 8.765], [0.37, 2.379, 9.665], [3.084, 1.788, 15.027], [3.919, 1.937, 10.913], [8.358, 1.677, 8.326], [8.595, 7.397, 7.619], [8.01, 4.345, 7.431], [4.412, 5.436, 9.941], [7.079, 8.586, 5.666], [1.355, 3.08, 10.712], [4.397, 6.359, 8.543], [4.321, 5.8, 7.046], [3.265, 7.832, 14.12], [1.998, 4.249, 11.657], [9.218, 9.088, 9.829], [5.316, 6.24, 10.997], [8.486, 6.459, 11.713], [0.946, 1.65, 8.308], [9.341, 7.58, 9.073], [2.76, 8.645, 8.077], [6.004, 1.466, 9.581], [1.994, 2.666, 14.239], [8.089, 6.135, 5.44], [7.242, 4.876, 6.087], [4.616, 7.863, 13.06], [4.59, 2.369, 9.562], [3.055, 9.399, 14.517], [6.336, 0.711, 5.184], [1.998, 7.505, 13.068], [2.999, 5.109, 10.688], [6.229, 2.314, 7.223], [7.2, 7.367, 12.369], [2.633, 3.543, 12.992], [0.662, 1.818, 6.697], [0.393, 9.435, 6.09], [3.767, 2.085, 8.158], [6.037, 2.273, 5.626], [2.039, 2.406, 6.121], [8.977, 3.139, 7.895], [6.831, 1.205, 8.224], [10.08, 0.898, 13.31], [0.237, 0.528, 5.791], [6.647, 10.227, 7.603], [4.456, 2.57, 5.485], [3.451, 2.866, 6.74], [10.208, 10.071, 10.654], [1.895, 8.942, 5.648], [0.597, 6.629, 13.094], [9.952, 2.892, 6.612], [6.951, 3.549, 5.114], [3.434, 4.455, 7.023], [9.718, 8.455, 5.497], [8.378, 7.651, 6.032], [5.069, 3.963, 9.604], [0.894, 5.258, 12.256], [3.227, 8.516, 6.503], [10.095, 10.094, 12.279], [8.33, 4.972, 12.16], [8.918, 1.994, 13.254], [3.613, 6.975, 6.176], [0.042, 6.596, 14.588], [5.691, 5.456, 13.54], [6.135, 9.835, 6.106], [8.565, 6.606, 10.074], [0.512, 7.299, 8.942], [9.828, 7.294, 12.247], [0.296, 9.447, 7.703], [5.799, 5.492, 6.48], [5.676, 6.688, 12.54], [1.245, 9.574, 10.18], [1.482, 10.445, 22.356], [5.317, 8.699, 21.877], [6.468, 6.962, 20.18], [0.114, 10.449, 23.829], [8.981, 8.738, 18.099], [9.32, 1.694, 23.456], [1.482, 6.945, 22.355], [9.32, 8.693, 23.459], [1.274, 8.759, 18.158], [9.763, 0.221, 14.767], [3.978, 10.409, 20.233], [1.107, 5.584, 18.009], [5.362, 6.948, 23.835], [7.73, 7.046, 18.407], [8.174, 10.444, 23.884], [5.018, 5.18, 19.694], [2.594, 1.695, 22.072], [7.523, 3.39, 18.308], [3.991, 3.436, 19.728], [6.372, 1.523, 14.332], [0.115, 6.948, 23.83], [8.174, 3.445, 23.883], [4.067, 8.693, 23.46], [6.731, 6.945, 22.361], [7.892, 3.31, 16.26], [0.067, 5.201, 21.872], [2.595, 10.33, 18.807], [7.842, 1.695, 22.073], [3.926, 6.959, 19.996], [9.256, 10.368, 19.978], [8.043, 1.618, 15.208], [1.482, 3.445, 22.355], [5.156, 8.668, 19.784], [8.174, 6.944, 23.886], [5.363, 10.447, 23.834], [7.843, 5.196, 22.072], [3.753, 1.275, 18.062], [5.033, 1.706, 19.734], [7.845, 8.694, 22.073], [5.363, 3.447, 23.835], [4.066, 5.194, 23.461], [1.303, 6.996, 20.174], [9.25, 6.933, 19.83], [4.067, 1.694, 23.462], [7.779, 10.446, 18.509], [6.467, 8.704, 18.224], [0.068, 8.699, 21.872], [5.316, 5.2, 21.878], [3.832, 5.485, 17.939], [0.114, 3.446, 23.828], [2.922, 3.446, 23.883], [1.114, 1.193, 18.082], [3.781, 8.768, 18.159], [10.487, 1.545, 19.716], [6.339, 1.652, 18.178], [6.732, 10.444, 22.362], [6.504, 10.429, 20.18], [0.856, 3.419, 20.074], [6.546, 3.409, 20.19], [2.922, 10.444, 23.884], [2.593, 7.005, 18.45], [0.067, 1.7, 21.87], [2.596, 8.695, 22.069], [1.233, 10.398, 20.298], [9.318, 5.195, 23.457], [6.731, 3.445, 22.361], [5.316, 1.7, 21.877], [0.046, 5.309, 19.703], [1.033, 3.359, 15.311], [2.921, 6.945, 23.882], [10.34, 8.663, 19.664], [2.594, 5.195, 22.071], [3.149, 10.463, 12.113], [10.089, 1.159, 10.398], [8.88, 1.881, 18.59], [7.836, 6.625, 16.473], [8.541, 8.297, 14.773], [3.502, 6.906, 15.377], [1.124, 1.448, 13.363], [1.345, 0.037, 15.857], [6.423, 5.177, 18.218], [5.454, 5.649, 15.949], [2.453, 3.375, 17.683], [6.619, 3.239, 12.282], [7.673, 0.105, 16.439], [9.054, 4.684, 18.551], [4.98, 0.181, 16.016], [9.876, 4.954, 16.121]]}, "structure_after_r2SCAN": {"cell_angstrom": [10.5, 10.5, 29.0], "elements": "O O Si Si O O O O O Si O O O Si Si Si O O Si O Si O O Si O Si O Si O O O O O O O Si Si O Si O Si Si Si O O O Si Si O Si O O O O Si O O Si O O O O O O Si O O O O O Si O Hf O O O O Hf Hf Hf O O O O O Hf O Hf O Hf O O O O Hf Hf O O Hf O O O Hf Hf Hf O O O O Hf O O Hf O O Hf Hf O O O O O O O O Hf O Hf O O O O Hf O O O Hf Hf O Hf O O Hf O Ba O O O Ba O O Sr O Sr Sr Ba O O Ba Sr", "tags": "0101110001010011111010110011101101100000001000010100000110111011010100112212122211112121211122221212111212221122211211221221111211121221222112121111111111111111", "positions_angstrom": [[4.548, 9.423, 6.156], [9.833, 3.507, 9.214], [1.286, 8.733, 8.765], [0.354, 2.317, 9.67], [3.268, 1.399, 14.697], [3.929, 1.992, 10.892], [8.358, 1.677, 8.326], [8.595, 7.397, 7.619], [8.01, 4.345, 7.431], [4.462, 5.404, 9.918], [7.079, 8.586, 5.666], [1.44, 2.934, 10.634], [4.397, 6.359, 8.543], [4.321, 5.8, 7.046], [3.322, 7.424, 14.185], [2.108, 4.052, 11.6], [9.194, 9.054, 9.777], [5.334, 6.27, 10.954], [8.618, 6.276, 11.684], [0.946, 1.65, 8.308], [9.35, 7.548, 9.069], [2.76, 8.645, 8.077], [6.003, 1.449, 9.58], [2.105, 2.31, 14.055], [8.089, 6.135, 5.44], [7.242, 4.876, 6.087], [4.81, 7.416, 13.351], [4.6, 2.392, 9.546], [3.118, 9.0, 14.47], [6.336, 0.711, 5.184], [2.174, 7.037, 13.064], [3.078, 4.985, 10.664], [6.229, 2.314, 7.223], [7.313, 7.073, 12.409], [2.718, 3.36, 12.947], [0.662, 1.818, 6.697], [0.393, 9.435, 6.09], [3.767, 2.085, 8.158], [6.037, 2.273, 5.626], [2.039, 2.406, 6.121], [8.977, 3.139, 7.895], [6.831, 1.205, 8.224], [10.152, 0.685, 13.204], [0.237, 0.528, 5.791], [6.647, 10.227, 7.603], [4.456, 2.57, 5.485], [3.451, 2.866, 6.74], [10.216, 10.01, 10.601], [1.895, 8.942, 5.648], [0.704, 6.306, 13.06], [9.952, 2.892, 6.612], [6.951, 3.549, 5.114], [3.434, 4.455, 7.023], [9.718, 8.455, 5.497], [8.378, 7.651, 6.032], [5.152, 3.961, 9.527], [0.92, 4.977, 12.16], [3.227, 8.516, 6.503], [9.996, 9.904, 12.191], [8.52, 4.759, 12.037], [8.981, 1.783, 13.174], [3.613, 6.975, 6.176], [0.177, 6.219, 14.555], [5.802, 4.966, 13.254], [6.135, 9.835, 6.106], [8.613, 6.539, 10.065], [0.512, 7.299, 8.942], [9.958, 7.068, 12.261], [0.296, 9.447, 7.703], [5.799, 5.492, 6.48], [5.803, 6.375, 12.522], [1.247, 9.565, 10.156], [1.534, 9.808, 22.011], [5.369, 8.062, 21.532], [6.508, 6.342, 19.849], [0.166, 9.812, 23.484], [9.038, 8.114, 17.732], [9.371, 1.057, 23.112], [1.534, 6.308, 22.01], [9.371, 8.056, 23.114], [1.335, 8.182, 17.766], [9.828, -0.003, 14.646], [4.029, 9.783, 19.93], [1.153, 5.002, 17.622], [5.414, 6.311, 23.49], [7.776, 6.401, 18.113], [8.226, 9.807, 23.54], [5.041, 4.569, 19.364], [2.646, 1.058, 21.728], [7.559, 2.786, 18.018], [4.039, 2.814, 19.445], [6.333, 0.844, 13.884], [0.167, 6.31, 23.485], [8.226, 2.808, 23.538], [4.119, 8.056, 23.115], [6.783, 6.308, 22.016], [7.712, 2.763, 15.938], [0.119, 4.564, 21.527], [2.646, 9.71, 18.511], [7.894, 1.058, 21.728], [3.966, 6.349, 19.506], [9.316, 9.732, 19.633], [7.934, 1.098, 14.907], [1.534, 2.808, 22.011], [5.199, 8.043, 19.447], [8.226, 6.307, 23.541], [5.415, 9.81, 23.489], [7.895, 4.559, 21.727], [3.786, 0.666, 17.757], [5.076, 1.088, 19.426], [7.897, 8.057, 21.728], [5.415, 2.81, 23.49], [4.118, 4.557, 23.116], [1.364, 6.391, 19.787], [9.31, 6.315, 19.484], [4.119, 1.056, 23.117], [7.85, 9.839, 18.219], [6.527, 8.093, 17.889], [0.12, 8.062, 21.528], [5.368, 4.562, 21.533], [3.901, 4.775, 17.561], [0.166, 2.809, 23.483], [2.974, 2.809, 23.538], [1.169, 0.606, 17.809], [3.873, 8.234, 17.808], [10.523, 0.933, 19.401], [6.385, 1.022, 17.874], [6.784, 9.807, 22.017], [6.562, 9.802, 19.847], [0.908, 2.808, 19.72], [6.592, 2.773, 19.858], [2.974, 9.807, 23.539], [2.696, 6.396, 17.852], [0.119, 1.063, 21.526], [2.648, 8.058, 21.724], [1.265, 9.757, 19.964], [9.37, 4.558, 23.113], [6.782, 2.808, 22.016], [5.368, 1.063, 21.532], [0.136, 4.718, 19.343], [1.146, 2.852, 15.2], [2.973, 6.308, 23.538], [10.431, 8.024, 19.301], [2.646, 4.558, 21.726], [4.069, 10.535, 12.472], [10.044, 1.105, 10.384], [8.927, 1.282, 18.263], [7.834, 6.012, 16.163], [8.711, 7.917, 14.833], [3.426, 6.544, 15.53], [1.206, 1.173, 13.142], [1.427, -0.288, 15.618], [6.47, 4.576, 17.925], [5.534, 4.996, 15.67], [2.478, 2.777, 17.457], [6.902, 2.99, 11.978], [7.703, -0.454, 16.123], [9.101, 4.082, 18.206], [5.111, -0.556, 15.957], [9.855, 4.374, 15.777]]}, "run_times": ["melt and quench of 2 cells with the learned potential PET-MAD, 64 runs (160 atoms): 2,020 to 5,320 s each on 4 vCPUs (AMD EPYC, Intel Xeon).", "r²SCAN relaxation, 127 runs (160 atoms): 115 to 1,219 s each on 16 vCPUs (AMD EPYC, Intel Xeon).", "HSE06 single point, 4 runs (160 atoms): 393 to 486 s each on 16 vCPUs (AMD EPYC)."]}